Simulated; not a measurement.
{"formula": "Cu2PtO4", "space_group": "C2/m", "property": "electric field gradients and quadrupole couplings", "method": {"name": "r²SCAN+U (U = 3 eV on Cu)", "program": "dft", "known_error": "In our tests on 74 crystals, none a known magnet or with a U, 83 quadrupole couplings lay typically 10% from the measured ones, but small ones can be far off, and in four salts with nearly degenerate d orbitals Fe's Mössbauer splittings were mostly 1.6 to 3 times too large."}, "notes": ["The gradients are for atoms at rest. Vzz is the tensor's principal value of largest size. A coupling is the size of eQVzz/h, for the isotope's tabulated quadrupole moment Q (Stone, IAEA, INDC(NDS)-0833, 2021). A site's number counts its element's sites in the structure's order.", "Spin–orbit coupling is left out, which can move the gradients at and beside Pt. In our tests it moved some heavy elements' by next to nothing, and Bi's in Bi₂Se₃ by over half.", "The gradients are those of the magnetic state, whose order, uneven filling of the orbitals or slight distortion can give a site a gradient or an asymmetry that the structure's symmetry forbids. Where it makes a site's atoms differ, the largest is given. An NQR line leaves out the hyperfine field of that order, which would split it.", "The remaining notes are on the crystal's structure and ground state.", "In our tests on ten oxides and oxychlorides of divalent Cu, the gap in r²SCAN with a U missed measured ones by 0.4 eV on average, and was from 1.0 too narrow to 0.4 too wide.", "r²SCAN+U can choose the wrong magnetic order, or give one to a crystal that really has none.", "Where Cu is beyond divalent, the gap and the moments can be false: r²SCAN with a U gave both to LaCuO₃, whose films are paramagnetic metals (Wang et al., arXiv:2504.07369, 2025)."], "caution": "The crystal's structure or ground state is in some doubt; see the notes after the results.", "values": {"sites": {"Cu": {"Vzz_1e21_V_per_m2": 17.2, "asymmetry": 0.26, "Vzz_axis": "towards a neighbouring O", "isotope": "63Cu", "quadrupole_coupling_size_MHz": 91.3, "highest_NQR_line_MHz": 46.2}, "Pt": {"Vzz_1e21_V_per_m2": null}, "O1": {"Vzz_1e21_V_per_m2": 9.59, "asymmetry": 0.34, "isotope": "17O", "quadrupole_coupling_size_MHz": 5.94, "highest_NQR_line_MHz": 1.74}, "O2": {"Vzz_1e21_V_per_m2": -12.9, "asymmetry": 0.44, "isotope": "17O", "quadrupole_coupling_size_MHz": 8.01, "highest_NQR_line_MHz": 2.32}}}, "structure": {"cell": {"a": 10.623, "b": 3.242, "c": 4.863, "beta": 112.32}, "sites": [["Cu", "4i", 0.3066, 0, 0.3341], ["Pt", "2a", 0, 0, 0], ["O", "4i", 0.1423, 0, 0.4136], ["O", "4i", 0.4017, 0, 0.0793]], "relaxed_in": "r²SCAN+U (U = 3 eV on Cu)", "starting_structure": "a calculated one from the Alexandria database"}, "ground_state": {"method": "r²SCAN+U", "program": "dft", "energy_above_hull_meV_per_atom": 103, "magnetic_order": "antiferromagnetic"}, "notes_on_the_results": {"notes": ["In 10²¹ V/m², Vzz comes out as −20.2 (asymmetry 0.40) at Pt. That isn't given as a value, since it's what is left of large parts that cancel, on which our codes have disagreed.", "By Löwdin's projections, Cu's d orbitals hold 9.30 electrons, and dxy + dx²−y² − (dxz + dyz)/2 − dz² is +0.58, with z along the axis of Vzz. These counts move charge from anions to cations, so they compare only between sites with like neighbours, and to about 0.03 electron. A positive imbalance makes Vzz more positive, but uneven p orbitals, which aren't counted, often outweigh it.", "The remaining notes are on the crystal's structure and ground state.", "The electrons with a U may settle in several states, and this is the lowest that a search found in this cell."]}, "run_times": {"this_property": ["r²SCAN+U single point with electric field gradients (14 atoms, 648 k-points, spin-polarised): 55 s on 16 vCPUs (AMD EPYC).", "r²SCAN+U single point (14 atoms, 648 k-points, spin-polarised): 90 s on 16 vCPUs (Intel Xeon).", "Together these used 39 vCPU-minutes."]}}